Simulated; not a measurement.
{"formula": "Na3Hg2IrO6", "space_group": "C2/m", "property": "Bader charges", "method": {"name": "r²SCAN, with Bader's analysis of the density", "program": "our DFT code", "known_error": "In our tests on over 100 crystals, our DFT code's and VASP's mean charges of an element differed by 0.01 e in the median, and by about 0.3 e at most, in perchlorates, where our DFT code's match a calculation with all the electrons."}, "notes": ["A Bader charge is not an oxidation state: in a salt it's usually smaller, and in an alloy it also counts how the atoms share the space.", "Our own script averages the atoms' charges, and gives any maximum of the density on a bond between two like atoms of a non-metal or metalloid to those atoms.", "Electrons between the atoms, as in an electride, count as an atom's unless the density has a maximum there.", "The values leave out spin–orbit coupling.", "The remaining notes are on the crystal's structure and ground state.", "Without a U, r²SCAN can turn an insulating oxide or halide with moments into a metal.", "The magnetic orders were compared without spin–orbit coupling, which is strong on Ir, and can change which is lowest.", "r²SCAN can give a metal moments that are too large, or that the real one lacks, and can choose the wrong order."], "caution": "The crystal's structure or ground state is in some doubt; see the notes after the results.", "values": {"mean_charges_e": {"Na": 0.88, "Hg": 0.88, "Ir": 2.06, "O": -1.07}, "mean_basin_volumes_Å3": {"Na": 8.2, "Hg": 19.6, "Ir": 11.2, "O": 13.5}}, "structure": {"cell": {"a": 6, "b": 10.042, "c": 5.662, "beta": 113.79}, "sites": [["Na", "2a", 0, 0, 0], ["Na", "4g", 0, 0.3314, 0], ["Hg", "4h", 0, 0.1686, 0.5], ["Ir", "2d", 0, 0.5, 0.5], ["O", "4i", 0.2924, 0, 0.6923], ["O", "8j", 0.2052, 0.359, 0.7266]], "relaxed_in": "r²SCAN", "starting_structure": "a calculated one, made by putting other elements into a structure from the Materials Project or the Crystallography Open Database and relaxing it with the learned potential PET-OMat"}, "ground_state": {"method": "r²SCAN", "program": "our DFT code", "energy_above_hull_meV_per_atom": 49, "magnetic_order": "antiferromagnetic"}, "notes_on_the_results": {"notes": ["The remaining notes are on the crystal's structure and ground state.", "By the formula's charges, its Ir has four 5d electrons, and in an octahedron spin–orbit coupling usually leaves such an ion with no moment (J = 0). So the real crystal may well have no moments on Ir, and no order of them. In our tests K₂OsBr₆ and Ba₂YIrO₆ kept their moments even with the coupling, though both are really non-magnetic (Warzanowski et al., doi:10.1103/PhysRevB.108.125120, 2023; and Hammerath et al., arXiv:1707.06027, 2017)."]}, "run_times": {"this_property": ["Our DFT code, r²SCAN single point with Bader charges (24 atoms, 384 k-points, spin-polarised): 65 s on 16 vCPUs (AMD EPYC)."]}}